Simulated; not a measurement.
{"series": "Core levels of the products of the adsorption of the chlorosilanes on bare Cu(100)", "what_changes": "the number of Cl", "about": "These values are gathered from the members' own records, and the series may have further members that aren't given here. A pair of members is compared in the methods that have both. The methods disagree on it if two put it in opposite orders, each by more than any stated margin, and it's otherwise too close to tell if one is within that margin. Signs are counted likewise. A percentage is null where the mean size is within the margin. Agreement between methods doesn't show that they're right.", "quantities": [{"quantity": "Si 2p3/2 binding energy from the Fermi level, in eV", "methods_and_checks": ["Plane-wave PAW DFT in VASP 6.6.1, as the difference of total energies with and without a core hole, corrected on a surface for the hole's periodic images. Each functional takes the same structure, which r²SCAN+rVV10 in our DFT code relaxed, mostly from a learned potential's proposal. Each element's binding energies are tied to one measured line, so the functionals' agreement on their size shows little, and it's their changes between members that test them. The runs have a frozen core, and on our test molecules r²SCAN's 2p shifts of Al, Si, P and S were on average 6 to 7% larger than all-electron PySCF's, by up to 0.6 eV, and some metals' were off by as large a share or more. A small shift whose initial- and final-state parts nearly cancel can be off by a larger one. A member with unlike atoms of an element gives the sort that its note names. Unless the quantity names an element, that atom can be of another element from one member to the next, as the one that binds comes first. Outside metals each face has its own zero, its vacuum level, so a change of binding energy between faces includes that of their potentials, and spectra wouldn't show it as it stands. Members can differ in their site and coverage, and their own records have the known errors."], "members": [{"member": "SiH4", "note": "2p3/2 of Si in SiH2, bonded to 2 H, and to 4 Cu of the surface; its sort is unchecked against measurements", "r²SCAN": 100.04, "RPBE": 100.09, "PBEsol": 100.11}, {"member": "SiH2Cl2", "note": "2p3/2 of Si in ClH2Si, bonded to 2 H and Cl, and to 2 Cu of the surface; its sort is unchecked against measurements", "r²SCAN": 100.4, "RPBE": 100.41, "PBEsol": 100.42}, {"member": "SiHCl3", "note": "2p3/2 of Si in Cl2HSi, bonded to H and 2 Cl, and to 4 Cu of the surface; its sort is unchecked against measurements", "r²SCAN": 101.01, "RPBE": 100.97, "PBEsol": 101.0}, {"member": "SiCl4", "note": "2p3/2 of Si in Cl3Si, bonded to 3 Cl, and to Cu of the surface; its sort is unchecked against measurements", "r²SCAN": 101.58, "RPBE": 101.49, "PBEsol": 101.51}], "agreement": {"margin": 0.1, "all methods": {"on_each_member's_sign": {"agree": 4, "disagree": 0}, "on_each_pair's_order": {"agree": 6, "disagree": 0}}, "RPBE against r²SCAN": {"on_each_member's_sign": {"agree": 4, "disagree": 0}, "on_each_pair's_order": {"agree": 6, "disagree": 0}, "mean_difference": -0.0175, "mean_absolute_difference_as_percent_of_the_mean_size": 0.0, "mean_absolute_difference_in_changes_between_members_as_percent_of_their_mean_size": 9.0}, "PBEsol against r²SCAN": {"on_each_member's_sign": {"agree": 4, "disagree": 0}, "on_each_pair's_order": {"agree": 6, "disagree": 0}, "mean_difference": 0.0025, "mean_absolute_difference_as_percent_of_the_mean_size": 0.0, "mean_absolute_difference_in_changes_between_members_as_percent_of_their_mean_size": 8.6}}}, {"quantity": "shift of the named atom's line from the free molecule's, in eV", "methods_and_checks": ["Plane-wave PAW DFT in VASP 6.6.1, as the difference of total energies with and without a core hole, corrected on a surface for the hole's periodic images. Each functional takes the same structure, which r²SCAN+rVV10 in our DFT code relaxed, mostly from a learned potential's proposal. Each element's binding energies are tied to one measured line, so the functionals' agreement on their size shows little, and it's their changes between members that test them. The runs have a frozen core, and on our test molecules r²SCAN's 2p shifts of Al, Si, P and S were on average 6 to 7% larger than all-electron PySCF's, by up to 0.6 eV, and some metals' were off by as large a share or more. A small shift whose initial- and final-state parts nearly cancel can be off by a larger one. A member with unlike atoms of an element gives the sort that its note names. Unless the quantity names an element, that atom can be of another element from one member to the next, as the one that binds comes first. Outside metals each face has its own zero, its vacuum level, so a change of binding energy between faces includes that of their potentials, and spectra wouldn't show it as it stands. Members can differ in their site and coverage, and their own records have the known errors."], "members": [{"member": "SiH4", "note": "2p3/2 of Si in SiH2, bonded to 2 H, and to 4 Cu of the surface; counted from free SiH4's Si bonded to 4 H; its sort is unchecked against measurements", "r²SCAN": -2.47, "RPBE": -2.64, "PBEsol": -2.31}, {"member": "SiH2Cl2", "note": "2p3/2 of Si in ClH2Si, bonded to 2 H and Cl, and to 2 Cu of the surface; counted from free SiH2Cl2's Si bonded to 2 H and 2 Cl; its sort is unchecked against measurements", "r²SCAN": -3.86, "RPBE": -3.91, "PBEsol": -3.63}, {"member": "SiHCl3", "note": "2p3/2 of Si in Cl2HSi, bonded to H and 2 Cl, and to 4 Cu of the surface; counted from free SiHCl3's Si bonded to H and 3 Cl; its sort is unchecked against measurements", "r²SCAN": -3.95, "RPBE": -3.97, "PBEsol": -3.7}, {"member": "SiCl4", "note": "2p3/2 of Si in Cl3Si, bonded to 3 Cl, and to Cu of the surface; counted from free SiCl4's Si bonded to 4 Cl; its sort is unchecked against measurements", "r²SCAN": -4.03, "RPBE": -4.05, "PBEsol": -3.8}], "agreement": {"margin": 0.1, "all methods": {"on_each_member's_sign": {"agree": 4, "disagree": 0}, "on_each_pair's_order": {"agree": 4, "disagree": 0, "too_close_to_tell": 2}}, "RPBE against r²SCAN": {"on_each_member's_sign": {"agree": 4, "disagree": 0}, "on_each_pair's_order": {"agree": 4, "disagree": 0, "too_close_to_tell": 2}, "mean_difference": -0.065, "mean_absolute_difference_as_percent_of_the_mean_size": 1.8, "mean_absolute_difference_in_changes_between_members_as_percent_of_their_mean_size": 10.1}, "PBEsol against r²SCAN": {"on_each_member's_sign": {"agree": 4, "disagree": 0}, "on_each_pair's_order": {"agree": 4, "disagree": 0, "too_close_to_tell": 2}, "mean_difference": 0.218, "mean_absolute_difference_as_percent_of_the_mean_size": 6.1, "mean_absolute_difference_in_changes_between_members_as_percent_of_their_mean_size": 5.7}}}, {"quantity": "shift from the substrate's own line, of a surface atom that the species has changed, in eV", "methods_and_checks": ["Plane-wave PAW DFT in VASP 6.6.1, as the difference of total energies with and without a core hole, corrected on a surface for the hole's periodic images. Each functional takes the same structure, which r²SCAN+rVV10 in our DFT code relaxed, mostly from a learned potential's proposal. Each element's binding energies are tied to one measured line, so the functionals' agreement on their size shows little, and it's their changes between members that test them. The runs have a frozen core, and on our test molecules r²SCAN's 2p shifts of Al, Si, P and S were on average 6 to 7% larger than all-electron PySCF's, by up to 0.6 eV, and some metals' were off by as large a share or more. A small shift whose initial- and final-state parts nearly cancel can be off by a larger one. A member with unlike atoms of an element gives the sort that its note names. Unless the quantity names an element, that atom can be of another element from one member to the next, as the one that binds comes first. Outside metals each face has its own zero, its vacuum level, so a change of binding energy between faces includes that of their potentials, and spectra wouldn't show it as it stands. Members can differ in their site and coverage, and their own records have the known errors."], "members": [{"member": "SiH4", "note": "2p3/2 of surface Cu bonded to H and 8 Cu, and to Si of the species; the mean of 1 at 0.13 and 2 at 0.25 in r²SCAN; its sort is unchecked against measurements", "r²SCAN": 0.21, "RPBE": 0.21, "PBEsol": 0.23}, {"member": "SiH2Cl2", "note": "2p3/2 of surface Cu bonded to 8 Cu, and to Si of the species; its sort is unchecked against measurements", "r²SCAN": 0.26, "RPBE": 0.26, "PBEsol": 0.25}, {"member": "SiHCl3", "note": "2p3/2 of surface Cu bonded to 8 Cu, and to Si of the species; its sort is unchecked against measurements", "r²SCAN": 0.09, "RPBE": 0.08, "PBEsol": 0.08}, {"member": "SiCl4", "note": "2p3/2 of surface Cu bonded to 8 Cu, and to Si of the species; its sort is unchecked against measurements", "r²SCAN": 0.34, "RPBE": 0.34, "PBEsol": 0.33}], "agreement": {"margin": 0.1, "all methods": {"on_each_member's_sign": {"agree": 3, "disagree": 0, "too_close_to_tell": 1}, "on_each_pair's_order": {"agree": 3, "disagree": 0, "too_close_to_tell": 3}}, "RPBE against r²SCAN": {"on_each_member's_sign": {"agree": 3, "disagree": 0, "too_close_to_tell": 1}, "on_each_pair's_order": {"agree": 4, "disagree": 0, "too_close_to_tell": 2}, "mean_difference": -0.0025, "mean_absolute_difference_as_percent_of_the_mean_size": 1.1, "mean_absolute_difference_in_changes_between_members_as_percent_of_their_mean_size": 3.7}, "PBEsol against r²SCAN": {"on_each_member's_sign": {"agree": 3, "disagree": 0, "too_close_to_tell": 1}, "on_each_pair's_order": {"agree": 3, "disagree": 0, "too_close_to_tell": 3}, "mean_difference": -0.0025, "mean_absolute_difference_as_percent_of_the_mean_size": 5.6, "mean_absolute_difference_in_changes_between_members_as_percent_of_their_mean_size": 11.3}}}, {"quantity": "Cl 2p3/2 binding energy from the Fermi level, in eV", "methods_and_checks": ["Plane-wave PAW DFT in VASP 6.6.1, as the difference of total energies with and without a core hole, corrected on a surface for the hole's periodic images. Each functional takes the same structure, which r²SCAN+rVV10 in our DFT code relaxed, mostly from a learned potential's proposal. Each element's binding energies are tied to one measured line, so the functionals' agreement on their size shows little, and it's their changes between members that test them. The runs have a frozen core, and on our test molecules r²SCAN's 2p shifts of Al, Si, P and S were on average 6 to 7% larger than all-electron PySCF's, by up to 0.6 eV, and some metals' were off by as large a share or more. A small shift whose initial- and final-state parts nearly cancel can be off by a larger one. A member with unlike atoms of an element gives the sort that its note names. Unless the quantity names an element, that atom can be of another element from one member to the next, as the one that binds comes first. Outside metals each face has its own zero, its vacuum level, so a change of binding energy between faces includes that of their potentials, and spectra wouldn't show it as it stands. Members can differ in their site and coverage, and their own records have the known errors."], "members": [{"member": "SiH2Cl2", "note": "2p3/2 of Cl, bonded to 4 Cu of the surface; its sort is unchecked against measurements", "r²SCAN": 198.72, "RPBE": 198.75, "PBEsol": 198.76}, {"member": "SiHCl3", "note": "2p3/2 of Cl, bonded to 4 Cu of the surface; its sort is unchecked against measurements", "r²SCAN": 198.62, "RPBE": 198.67, "PBEsol": 198.69}, {"member": "SiCl4", "note": "2p3/2 of Cl, bonded to 4 Cu of the surface; its sort is unchecked against measurements", "r²SCAN": 198.69, "RPBE": 198.72, "PBEsol": 198.74}], "agreement": {"margin": 0.1, "all methods": {"on_each_member's_sign": {"agree": 3, "disagree": 0}, "on_each_pair's_order": {"agree": 0, "disagree": 0, "too_close_to_tell": 3}}, "RPBE against r²SCAN": {"on_each_member's_sign": {"agree": 3, "disagree": 0}, "on_each_pair's_order": {"agree": 0, "disagree": 0, "too_close_to_tell": 3}, "mean_difference": 0.0367, "mean_absolute_difference_as_percent_of_the_mean_size": 0.0, "mean_absolute_difference_in_changes_between_members_as_percent_of_their_mean_size": null}, "PBEsol against r²SCAN": {"on_each_member's_sign": {"agree": 3, "disagree": 0}, "on_each_pair's_order": {"agree": 0, "disagree": 0, "too_close_to_tell": 3}, "mean_difference": 0.0533, "mean_absolute_difference_as_percent_of_the_mean_size": 0.0, "mean_absolute_difference_in_changes_between_members_as_percent_of_their_mean_size": null}}}]}